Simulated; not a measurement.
{"formula": "LaCuNb2O7Cl", "space_group": "Pbam", "property": "Bader charges", "method": {"name": "r²SCAN+U (U = 3 eV on Cu), with Bader's analysis of the density", "program": "our DFT code", "known_error": "In our tests on over 100 crystals, our DFT code's and VASP's mean charges of an element differed by 0.01 e in the median, and by about 0.3 e at most, in perchlorates, where our DFT code's match a calculation with all the electrons."}, "notes": ["Sites are numbered by element in the order of the structure's list, and are given only where an element's atoms differ by 0.05 e or more.", "A Bader charge is not an oxidation state: in a salt it's usually smaller, and in an alloy it also counts how the atoms share the space.", "Our own script averages the atoms' charges, and gives any maximum of the density on a bond between two like atoms of a non-metal or metalloid to those atoms.", "The remaining notes are on the crystal's structure and ground state.", "In our tests on ten oxides and oxychlorides of divalent Cu, the gap in r²SCAN with a U missed measured ones by 0.4 eV on average, and was from 1.0 too narrow to 0.4 too wide.", "r²SCAN+U can choose the wrong magnetic order, or give one to a crystal that really has none."], "caution": "The crystal's structure or ground state is in some doubt; see the notes after the results.", "structure": {"cell": {"a": 7.761, "b": 7.775, "c": 11.77}, "sites": [["La", "4g", 0, 0.2398, 0], ["Cu", "4h", 0.2317, 0.494, 0.5], ["Nb", "8i", 0.248, 0.5001, 0.1923], ["O", "4e", 0, 0, 0.179], ["O", "4f", 0, 0.5, 0.1378], ["O", "4g", 0.2105, 1, 0], ["O", "8i", 0.2216, 0.4998, 0.342], ["O", "8i", 0.2499, 0.75, 0.1544], ["Cl", "4h", 0.0739, 0.2317, 0.5]], "relaxed_in": "r²SCAN+U (U = 3 eV on Cu)", "starting_structure": "a calculated one from the Open Quantum Materials Database"}, "values": {"mean_charges_e": {"La": 2.18, "Cu": 1.19, "Nb": 2.86, "O": -1.22, "Cl": -0.57}, "charges_of_unlike_sites_e": {"O1": -1.24, "O2": -1.3, "O3": -1.36, "O4": -1.05, "O5": -1.27}, "mean_basin_volumes_Å3": {"La": 17.0, "Cu": 11.7, "Nb": 9.4, "O": 14.3, "Cl": 29.4}}, "ground_state": {"method": "r²SCAN+U", "program": "our DFT code", "energy_above_hull_meV_per_atom": 31, "magnetic_order": "ferromagnetic", "kind_of_order_is_decided_in_this_method": false}, "notes_on_the_results": {"notes": ["The remaining notes are on the crystal's structure and ground state.", "The magnetic order is undecided, since the lowest states are too close to rank with confidence.", "The gap depends on the order: in r²SCAN+U and on the same k-points, another state, with opposed spins and no net moment, has a gap that is 0.11 eV wider."]}, "run_times": {"this_property": ["Our DFT code, r²SCAN+U single point with Bader charges (48 atoms, 64 k-points, spin-polarised): 2.1 min on 16 vCPUs (AMD EPYC)."]}}